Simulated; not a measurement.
{"series": "Ag adatoms on Ru(0001), with a pseudomorphic cap beneath them", "what_changes": "the cap", "about": "These values are gathered from the members' own records, and the series may have further members that aren't given here. A pair of members is compared in the methods that have both. The methods disagree on it if two put it in opposite orders, each by more than any stated margin, and it's otherwise too close to tell if one is within that margin. Signs are counted likewise. A percentage is null where the mean size is within the margin. Agreement between methods doesn't show that they're right.", "quantities": [{"quantity": "barrier for hopping, in the easiest direction, in eV", "methods_and_checks": [{"for": ["none"], "about": "Plane-wave PAW in the DFT code. Sites and paths were searched on a learned potential that was corrected to each member's first method, and were converged in every semilocal one, while any hybrid's values are single points. A barrier for hopping is the highest saddle on the lowest route that was found from the adatom's lowest site to a copy of it, less that site's energy. On flat faces, mostly of metals, r²SCAN+rVV10's barriers have a median error of 26% against 87 measurements, which misses our mark of 20%."}, {"for": ["1 Ag layer"], "about": "Plane-wave PAW in the DFT code. Sites and paths were searched on a learned potential that was corrected to each member's first method, and were converged in every semilocal one, while any hybrid's values are single points. A barrier for hopping is the highest saddle on the lowest route that was found from the adatom's lowest site to a copy of it, less that site's energy. On flat faces, mostly of metals, r²SCAN+rVV10's barriers have a median error of 26% against 87 measurements, which misses our mark of 20%. No strained, capped, alloyed or partly covered metal was among them."}], "members": [{"member": "none", "note": "Its own record lists a doubt.", "r²SCAN+rVV10": 0.07, "PBEsol": 0.075, "RPBE": 0.055}, {"member": "1 Ag layer", "r²SCAN+rVV10": 0.041, "PBEsol": 0.05, "RPBE": 0.024}], "agreement": {"margin": 0.02, "all methods": {"on_each_member's_sign": {"agree": 2, "disagree": 0}, "on_each_pair's_order": {"agree": 1, "disagree": 0}}, "PBEsol against r²SCAN+rVV10": {"on_each_member's_sign": {"agree": 2, "disagree": 0}, "on_each_pair's_order": {"agree": 1, "disagree": 0}, "mean_difference": 0.007, "mean_absolute_difference_as_percent_of_the_mean_size": 12.6, "mean_absolute_difference_in_changes_between_members_as_percent_of_their_mean_size": 13.8}, "RPBE against r²SCAN+rVV10": {"on_each_member's_sign": {"agree": 2, "disagree": 0}, "on_each_pair's_order": {"agree": 1, "disagree": 0}, "mean_difference": -0.016, "mean_absolute_difference_as_percent_of_the_mean_size": 28.8, "mean_absolute_difference_in_changes_between_members_as_percent_of_their_mean_size": 6.9}}}, {"quantity": "adsorption energy, in eV", "methods_and_checks": ["Plane-wave PAW in the DFT code. Sites and paths were searched on a learned potential that was corrected to each member's first method, and were converged in every semilocal one, while any hybrid's values are single points. An adsorption energy is from the clean slab and the free atom, and is negative where the atom binds. Against 26 measured adsorption energies of metal atoms, nearly all on metals, r²SCAN+rVV10's median error is 26% (0.53 eV; always guessing the measured median gives 15%), and it binds too strongly in 21. That misses our mark of 10%."], "members": [{"member": "none", "note": "Its own record lists a doubt.", "r²SCAN+rVV10": -3.012, "PBEsol": -2.955, "RPBE": -2.142}, {"member": "1 Ag layer", "r²SCAN+rVV10": -2.473, "PBEsol": -2.358, "RPBE": -1.588}, {"member": "2 Ag layers", "note": "Its own record lists a doubt, and the adatom is only metastable on the surface. In RPBE its slab has a lower, reconstructed top layer, from which any adsorption energy counts.", "r²SCAN+rVV10": -2.427, "PBEsol": -2.29, "RPBE": -1.867}], "agreement": {"margin": 0.02, "all methods": {"on_each_member's_sign": {"agree": 3, "disagree": 0}, "on_each_pair's_order": {"agree": 2, "disagree": 1}}, "PBEsol against r²SCAN+rVV10": {"on_each_member's_sign": {"agree": 3, "disagree": 0}, "on_each_pair's_order": {"agree": 3, "disagree": 0}, "mean_difference": 0.103, "mean_absolute_difference_as_percent_of_the_mean_size": 3.9, "mean_absolute_difference_in_changes_between_members_as_percent_of_their_mean_size": 13.7}, "RPBE against r²SCAN+rVV10": {"on_each_member's_sign": {"agree": 3, "disagree": 0}, "on_each_pair's_order": {"agree": 2, "disagree": 1}, "mean_difference": 0.772, "mean_absolute_difference_as_percent_of_the_mean_size": 29.3, "mean_absolute_difference_in_changes_between_members_as_percent_of_their_mean_size": 55.6}}}]}